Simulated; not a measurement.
{"step": "NH* + O* → OH* + N*", "face": "CoSi₂(110)", "about": "Part of a network of reactions for the thermal atomic layer deposition of CoSi2 on itself. The slab was cut from the crystal at rev-vdW-DF2's lattice (a = 5.349 Å), and is 7.6 Å thick, with its lowest 60% of atoms held and Co and Si outermost. In rev-vdW-DF2 its surface energy is 16% above that of the lowest face that was tried, (111), at chemical potentials midway between those of the film's equilibria with its two neighbouring solids. In rev-vdW-DF2's tests of this slab with Cl, CO and an adatom, a finer k-mesh than the energies' moved an energy of adsorption by up to 0.03 eV (1.8%), a wider cell (where the site was the same) by 0.02 eV (1.3%), and more held layers by 0.03 eV (1.8%), where the percentages are of those energies' mean size.", "method": "Plane-wave PAW DFT in our DFT code. rev-vdW-DF2 made the structures and vibrations, from starts that learned potentials proposed, and r²SCAN+rVV10, optB88-vdW and RPBE are single points on those structures. optB88-vdW is close kin to rev-vdW-DF2, so their agreement shows little, and RPBE has no dispersion, so it binds large fragments too weakly. A star marks what is adsorbed. Each fragment is alone in its cell on a clean face, where a film that grows is crowded and rough. Energies are electronic, with no zero-point energy unless they say so. The slab is Co30Si60, with its lowest 54 atoms held, in a cell of 1.21 nm² by 22.5 Å, with a dipole correction. Its k-mesh is 2×2 shifted for structures and 3×3 shifted for energies, which are extrapolated from a Gaussian smearing of 0.2 eV. Each energy had a search for lower electronic states. rev-vdW-DF2's also tested for a magnet, and the other methods have spin only where it found one. Wavenumbers are with the slab held still, so by the reduced mass the stretch of a bond to one of its atoms is too low, by up to about half where that atom is much the lighter. Reactants and products are each at their lowest found, and apart, from runs that aren't among those timed here. Atoms count as bonded within 1.22 times the sum of their covalent radii plus 0.1 Å, and hollows of different stacking aren't told apart.", "search": "The learned potential PET-MAD began 18 scans and 40 guesses with the bonds half made, and refined the lowest, which it also tried at 24 other places. Another learned potential climbed from 32 copies of the lowest tops. DFT tried 4 of the lowest paths, and a lower one may exist. Moves between sites and conformers are taken to be faster than the step. One calculator jumped between all these structures, which is the likely cause of any warning on its trajectory's energy.", "known_errors": ["Against 15 barriers of small molecules on Ru, Rh, Ir and NiAl, derived from measurements (three are those of functionals that match molecular beams, one of them RPBE), the mean absolute error was 0.41 eV (46% of the mean size) in rev-vdW-DF2, 0.50 (55%) in r²SCAN+rVV10, 0.35 (39%) in optB88-vdW and 0.16 (18%) in RPBE. On average rev-vdW-DF2 put the 7 from the gas 0.56 eV (77%) too low, the 5 splittings on the surface 0.29 eV (31%) too low and the 3 recombinations 0.28 eV (22%) too high. In rev-vdW-DF2, 29 differences between them of over 0.2 eV (0.87 on average) were 58% off, and 86% had the right sign. So rev-vdW-DF2 missed our pass mark (0.2 eV and 25%, with differences under 50% off and 85% right in sign). RPBE met it. Trends between faces are barely tested. No measured case had a halogen, a precursor or a large ligand, or was on Mo or a silicide.", "A random 162 steps were searched again on PET-MAD alone, about three times as hard and from another seed. In rev-vdW-DF2 its top was over 0.1 eV lower (about 14% of a typical barrier) in 24, and that much higher in 11. Only 10 of the lower ones were converged saddles that lead to the products, and those were at most 0.5 eV lower.", "As a test of the program alone, VASP made r²SCAN+rVV10 single points on the same structures for 1099 steps of smaller fragments without spin. Its barriers differed from our DFT code's by a mean 0.004 eV (0.6% of their mean size), and by at most 0.03."], "outcome": "The top is a saddle that was converged on DFT's forces, with a negative curvature along its mode. DFT relaxations from its two sides gave the structures before and after it. Those could stop at 0.05 eV/Å, so either may be a shelf and no true minimum.", "top_above_the_reactants_eV": {"rev-vdW-DF2": 1.39, "r²SCAN+rVV10": 1.49, "optB88-vdW": 1.43, "RPBE": 1.56, "range": "0.17 eV, 12% of their mean size (0.10 eV without RPBE)"}, "reaction_energy_eV": {"rev-vdW-DF2": 1.45, "r²SCAN+rVV10": 1.46, "optB88-vdW": 1.48, "RPBE": 1.55, "range": "0.10 eV, 7% of their mean size (0.03 eV without RPBE)", "signs": "agree"}, "rates": {"about": "By transition-state theory, at kT/h over the highest in free energy of the top and the two sides, with no tunnelling, diffusion or count of equivalent paths. Where two fragments meet, a constant is per site, and is to be multiplied by both coverages. The adsorbate's atoms vibrate harmonically on a rigid slab, with imaginary modes and those under 50 cm⁻¹ raised to that, which understates the entropy of what is loosely bound.", "°C": [200, 300, 400], "forward": {"rev-vdW-DF2_zero_point_change_to_the_top_eV": -0.09, "rev-vdW-DF2_prefactor_over_the_top_at_300_°C_per_s": "4.0e+12", "log10_rate_constant_per_s": {"rev-vdW-DF2": [-1.9, 0.9, 2.9], "r²SCAN+rVV10": [-2.3, 0.3, 2.1], "optB88-vdW": [-2.1, 0.7, 2.6], "RPBE": [-3.0, -0.3, 1.6], "range": [1.1, 1.2, 1.3], "range_without_RPBE": [0.4, 0.6, 0.8]}}, "backward": {"rev-vdW-DF2_zero_point_change_to_the_top_eV": -0.07, "rev-vdW-DF2_prefactor_over_the_top_at_300_°C_per_s": "1.5e+12", "log10_rate_constant_per_s": {"rev-vdW-DF2": [13.0, 13.1, 13.1], "r²SCAN+rVV10": [12.6, 12.5, 12.4], "optB88-vdW": [13.0, 13.1, 13.0], "RPBE": [12.9, 12.7, 12.6], "range": [0.4, 0.6, 0.7], "range_without_RPBE": [0.4, 0.6, 0.7]}}}, "in_rev-vdW-DF2": {"apart": {"NH*": "N to 2 Si", "O*": "O to 2 Si", "N*": "N to 1 Co and 2 Si", "OH*": "O to 2 Si"}, "along_the_path": {"before": {"eV_against_the_top_on_the_structures_mesh": -1.46, "parting_N1–H2_Å": 1.02, "forming_H2–O3_Å": 3.75, "bonded": "N to 2 Si; O to 2 Si"}, "top": {"eV_against_the_top_on_the_structures_mesh": 0.0, "parting_N1–H2_Å": 1.57, "forming_H2–O3_Å": 1.1, "bonded": "N to 2 Si; O to 2 Si"}, "after": {"eV_against_the_top_on_the_structures_mesh": -0.02, "parting_N1–H2_Å": 2.04, "forming_H2–O3_Å": 1.01, "bonded": "N to 1 Co and 2 Si; O to 2 Si"}}, "at_the_top": {"bonds_to_the_slab_Å": {"N1–Si(s)": [1.72, 1.72], "O3–Si(s)": [1.84, 1.84]}, "own_bonds_Å": {"H2–O3": 1.1}, "bader_charge_e": -2.82, "bader_charges_e": {"N1": -1.92, "H2": 0.57, "O3": -1.48}, "work_function_eV": {"clean": 5.09, "with_it": 5.09}, "largest_move_of_a_slab_atom_Å": 0.26, "wavenumbers_cm-1": "331i 251 336 338 475 817 984 1311 1454", "structure_Å": "N1 0.00 0.00 0.51; H2 0.52 -1.43 0.90; O3 0.88 -2.47 0.99; Si(s) -1.64 -0.09 0.00; Si(s) 1.33 0.96 0.01; Si(s) -0.24 -3.49 -0.05; Si(s) 2.40 -2.56 -0.06"}}, "notes": ["In rev-vdW-DF2, optB88-vdW the top lies below the reactants or the products, so the barrier is only the rise to the higher of those."], "run_times": ["a search for a fragment's poses with the learned potential PET-MAD (92 atoms): 151 s on 16 vCPUs (AMD EPYC).", "a search for a step's saddles with the learned potential PET-MAD (93 atoms): 444 s on 16 vCPUs (AMD EPYC).", "rev-vdW-DF2 search for a saddle and its ends in our DFT code, with the learned potential PET-MAD choosing the steps, 2 runs (93 atoms): 716 to 1,474 s each on 16 vCPUs (AMD EPYC, Intel Xeon).", "rev-vdW-DF2 relaxation of a slab in our DFT code (90 atoms): 25 s on 16 vCPUs (AMD EPYC).", "rev-vdW-DF2 single point on a slab in our DFT code, with a search for lower electronic states, 3 runs (90 to 93 atoms): 28 to 1,976 s each on 16 vCPUs (AMD EPYC, Intel Xeon).", "r²SCAN+rVV10 single point on a slab in our DFT code, with a search for lower electronic states, 2 runs (90 to 93 atoms): 179 to 234 s each on 16 vCPUs (AMD EPYC, Intel Xeon).", "optB88-vdW single point on a slab in our DFT code, with a search for lower electronic states, 2 runs (90 to 93 atoms): 46 to 57 s each on 16 vCPUs (AMD EPYC, Intel Xeon).", "RPBE single point on a slab in our DFT code, with a search for lower electronic states, 2 runs (90 to 93 atoms): 50 to 66 s each on 16 vCPUs (Intel Xeon).", "searches for saddles and their ends with a learned potential, and not DFT (93 atoms): 19 s on one shared H100.", "rev-vdW-DF2 force constants of an adsorbate by finite differences in our DFT code (93 atoms): 321 s on 16 vCPUs (Intel Xeon)."]}